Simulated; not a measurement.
{"formula": "RaHf(BO3)2", "space_group": "R-3c", "property": "refractive index and optical absorption", "method": {"name": "r²SCAN by independent particles, moved to HSE06's gap, without excitons, local fields, phonons or spin–orbit coupling", "program": "dft", "known_error": "In our tests on 54 crystals with direct gaps over 1.2 eV, it missed the refractive index measured below the gap by 3% on average, while Abbe numbers were about a quarter too high, and absorption near the edge was often only half the measured."}, "notes": ["The onsets share the error of HSE06's gap. In our tests on 19 crystals other than halides to which it gave over 6 eV, HSE06 missed the measured gap, mostly an edge of absorption, by 0.65 eV on average, and was usually too narrow.", "The remaining notes are on the crystal's structure and ground state.", "Nearly all the compounds of Ra from which the hull is built are copies of like elements' compounds, so a missing competing phase is likelier than usual.", "The gap in r²SCAN is typically 20 to 30% too narrow, by our tests."], "values": {"refractive_index_at_long_wavelengths": 1.77, "electronic_permittivity": 3.14, "refractive_index_at_589_nm": 1.79, "refractive_index_at_589_nm_by_polarisation": {"across c": 1.82, "along c": 1.74}, "birefringence_at_long_wavelengths": 0.077, "birefringence_at_589_nm": 0.081, "abbe_number": 57, "onset_of_direct_absorption_at_1_per_μm_eV": 6.99, "onset_above_band_gap_eV": 0.93, "onset_of_direct_absorption_at_10_per_μm_eV": 7.21, "direct_absorption_at_589_nm_per_μm": 0, "efficiency_of_an_ideal_solar_cell_0.5_μm_thick_by_direct_absorption_percent": 0.0}, "structure": {"cell": {"a": 5.221, "c": 33.993}, "sites": [["Ra", "6a", 0, 0, 0.25], ["Hf", "6b", 0, 0, 0], ["B", "12c", 0, 0, 0.1313], ["O", "36f", 0.032, 0.4888, 0.297]], "relaxed_in": "r²SCAN", "starting_structure": "a guess, made by putting other elements into another crystal's structure, with its cell estimated from like compounds, by learned potentials and a fit to DFT's volumes"}, "ground_state": {"method": "r²SCAN", "program": "dft", "energy_above_hull_meV_per_atom": 0, "magnetic_order": "none"}, "notes_on_the_results": {"notes": ["Every transition is moved up by 1.05 eV, which makes the least direct gap 6.06 eV, as in HSE06. That is also its band gap.", "The transition across r²SCAN's least direct gap, at Γ, is forbidden or nearly so: its Kane energy 2|p|²/m is under 0.01 eV. The first transition at that point whose mean Kane energy is 1 eV or more lies 1.10 eV higher.", "Direct absorption that is under 1 per μm, but can still matter in a thick piece, begins at the least direct gap of 6.06 eV.", "Some polarisation reaches 1 per μm at 6.97 eV, and at 7.15 eV all of them do, a spread of 0.18 eV. By axis, it is first reached at 6.97 eV across c and 7.15 eV along c.", "Up to 13 eV, the mean ε₂, smoothed by 0.1 eV, has peaks of 4.6 at 8.3 eV and 3.4 at 11.6 eV."]}, "run_times": {"this_property": ["HSE06 single point with band energies (20 atoms, 25 k-points, bands at 1 k-point): 23 s on 32 vCPUs (Intel Xeon).", "r²SCAN single point with independent-particle optics, 2 runs (20 atoms, 81 k-points): 41 s (1 k-point for the optics, 58 empty bands) and 24 min (79 empty bands, k·p interpolation between the k-points) on 4 vCPUs (Intel Xeon).", "Together these used 1.8 vCPU-hours."]}}